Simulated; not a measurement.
{"series": "Br on As's site in different crystals, at a charge of +2, as a scatterer of heat", "what_changes": "the host, in order of its own conductivity", "about": "These values are gathered from the members' own records, and the series may have further members that aren't given here. A pair of members is compared in the methods that have both. The methods disagree on it if two put it in opposite orders, each by more than any stated margin, and it's otherwise too close to tell if one is within that margin. Signs are counted likewise. A percentage is null where the mean size is within the margin. Agreement between methods doesn't show that they're right.", "quantities": [{"quantity": "the thermal resistivity that 1e20 defects per cm³ add at 300 K, in m K/kW", "methods_and_checks": ["Each value is from VASP's force constants in that method, our T-matrix for one defect, and phono3py's Boltzmann equation, with our own sum over the three lowest branches. HSE06 and PBEsol take part of their force constants from r²SCAN, so the three aren't independent. Scattering by free carriers is left out, and for dopants that give them the measured added resistivity is typically four times r²SCAN's. For other impurities r²SCAN's is typically off by a factor of 1.6, either way. Both missed our pass mark of 1.5. Defects nearly always lower the conductivity, so the tally of signs says little here."], "members": [{"member": "InAs", "r²SCAN": 32.7, "HSE06": 32.5, "PBEsol": 32.5}, {"member": "GaAs", "r²SCAN": 16.4, "HSE06": 16.5, "PBEsol": 16.4}], "agreement": {"all methods": {"on_each_member's_sign": {"agree": 2, "disagree": 0}, "on_each_pair's_order": {"agree": 1, "disagree": 0}}, "HSE06 against r²SCAN": {"on_each_member's_sign": {"agree": 2, "disagree": 0}, "on_each_pair's_order": {"agree": 1, "disagree": 0}, "mean_difference": -0.05, "mean_absolute_difference_as_percent_of_the_mean_size": 0.6, "mean_absolute_difference_in_changes_between_members_as_percent_of_their_mean_size": 1.8}, "PBEsol against r²SCAN": {"on_each_member's_sign": {"agree": 2, "disagree": 0}, "on_each_pair's_order": {"agree": 1, "disagree": 0}, "mean_difference": -0.1, "mean_absolute_difference_as_percent_of_the_mean_size": 0.4, "mean_absolute_difference_in_changes_between_members_as_percent_of_their_mean_size": 1.2}}}, {"quantity": "the fall in the conductivity, as a mean over directions, at 300 K with 1e20 defects per cm³, in per cent", "methods_and_checks": ["Each value is from VASP's force constants in that method, our T-matrix for one defect, and phono3py's Boltzmann equation, with our own sum over the three lowest branches. HSE06 and PBEsol take part of their force constants from r²SCAN, so the three aren't independent. Scattering by free carriers is left out, and for dopants that give them the measured added resistivity is typically four times r²SCAN's. For other impurities r²SCAN's is typically off by a factor of 1.6, either way. Both missed our pass mark of 1.5. Defects nearly always lower the conductivity, so the tally of signs says little here."], "members": [{"member": "InAs", "r²SCAN": 45.3, "HSE06": 48.0, "PBEsol": 41.2}, {"member": "GaAs", "r²SCAN": 41.4, "HSE06": 43.6, "PBEsol": 37.7}], "agreement": {"margin": 1.0, "all methods": {"on_each_member's_sign": {"agree": 2, "disagree": 0}, "on_each_pair's_order": {"agree": 1, "disagree": 0}}, "HSE06 against r²SCAN": {"on_each_member's_sign": {"agree": 2, "disagree": 0}, "on_each_pair's_order": {"agree": 1, "disagree": 0}, "mean_difference": 2.45, "mean_absolute_difference_as_percent_of_the_mean_size": 5.7, "mean_absolute_difference_in_changes_between_members_as_percent_of_their_mean_size": 12.8}, "PBEsol against r²SCAN": {"on_each_member's_sign": {"agree": 2, "disagree": 0}, "on_each_pair's_order": {"agree": 1, "disagree": 0}, "mean_difference": -3.9, "mean_absolute_difference_as_percent_of_the_mean_size": 9.0, "mean_absolute_difference_in_changes_between_members_as_percent_of_their_mean_size": 10.3}}}, {"quantity": "the guest's mean stiffness against being moved alone, as a change in per cent from that of the atom that it replaces", "methods_and_checks": ["Each value is from VASP's force constants in that method, our T-matrix for one defect, and phono3py's Boltzmann equation, with our own sum over the three lowest branches. HSE06 and PBEsol take part of their force constants from r²SCAN, so the three aren't independent. Scattering by free carriers is left out, and for dopants that give them the measured added resistivity is typically four times r²SCAN's. For other impurities r²SCAN's is typically off by a factor of 1.6, either way. Both missed our pass mark of 1.5."], "members": [{"member": "InAs", "r²SCAN": -78.0, "HSE06": -80.0, "PBEsol": -78.0}, {"member": "GaAs", "r²SCAN": -76.0, "HSE06": -77.0, "PBEsol": -76.0}], "agreement": {"margin": 2.0, "all methods": {"on_each_member's_sign": {"agree": 2, "disagree": 0}, "on_each_pair's_order": {"agree": 0, "disagree": 0, "too_close_to_tell": 1}}, "HSE06 against r²SCAN": {"on_each_member's_sign": {"agree": 2, "disagree": 0}, "on_each_pair's_order": {"agree": 0, "disagree": 0, "too_close_to_tell": 1}, "mean_difference": -1.5, "mean_absolute_difference_as_percent_of_the_mean_size": 1.9, "mean_absolute_difference_in_changes_between_members_as_percent_of_their_mean_size": null}, "PBEsol against r²SCAN": {"on_each_member's_sign": {"agree": 2, "disagree": 0}, "on_each_pair's_order": {"agree": 0, "disagree": 0, "too_close_to_tell": 1}, "mean_difference": 0.0, "mean_absolute_difference_as_percent_of_the_mean_size": 0.0, "mean_absolute_difference_in_changes_between_members_as_percent_of_their_mean_size": null}}}]}